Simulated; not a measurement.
{"formula": "CsPtWO6", "space_group": "Imma", "property": "Bader charges", "method": {"name": "r²SCAN, with Bader's analysis of the density", "program": "our DFT code", "known_error": "In our tests on over 100 crystals, our DFT code's and VASP's mean charges of an element differed by 0.01 e in the median, and by about 0.3 e at most, in perchlorates, where our DFT code's match a calculation with all the electrons."}, "notes": ["Sites are numbered by element in the order of the structure's list, and are given only where an element's atoms differ by 0.05 e or more.", "A Bader charge is not an oxidation state: in a salt it's usually smaller, and in an alloy it also counts how the atoms share the space.", "Our own script averages the atoms' charges, and gives any maximum of the density on a bond between two like atoms of a non-metal or metalloid to those atoms.", "Electrons between the atoms, as in an electride, count as an atom's unless the density has a maximum there.", "The values leave out spin–orbit coupling.", "The remaining notes are on the crystal's structure and ground state.", "Without a U, r²SCAN can turn an insulating oxide or halide with moments into a metal.", "r²SCAN can give a metal moments that are too large, or that the real one lacks, and can choose the wrong order."], "caution": "The crystal's structure or ground state is in some doubt; see the notes after the results.", "values": {"mean_charges_e": {"Cs": 0.92, "Pt": 1.94, "W": 3.17, "O": -1.0}, "charges_of_unlike_sites_e": {"O1": -0.78, "O2": -1.15, "O3": -1.02}, "mean_basin_volumes_Å3": {"Cs": 34.6, "Pt": 11.6, "W": 8.6, "O": 13.2}}, "structure": {"cell": {"a": 7.116, "b": 7.317, "c": 10.307}, "sites": [["Cs", "4e", 0, 0.25, 0.6273], ["Pt", "4c", 0.25, 0.25, 0.25], ["W", "4a", 0, 0, 0], ["O", "4e", 0, 0.25, 0.3239], ["O", "4e", 0, 0.25, 0.9395], ["O", "16j", 0.1897, 0.0599, 0.1213]], "relaxed_in": "r²SCAN", "starting_structure": "a calculated one from the Alexandria database"}, "ground_state": {"method": "r²SCAN", "program": "our DFT code", "energy_above_hull_meV_per_atom": 62, "magnetic_order": "ferromagnetic"}, "notes_on_the_results": {"notes": ["The remaining notes are on the crystal's structure and ground state.", "In its magnetic order, a distortion shifts atoms by up to 0.02 Å, which is averaged out in the structure that is given.", "Spin–orbit coupling takes the ground state's largest spin moment from 0.30 to 0.13 μB."]}, "run_times": {"this_property": ["Our DFT code, r²SCAN single point with Bader charges (36 atoms, 192 k-points, spin-polarised): 7.7 min on 16 vCPUs (Intel Xeon)."]}}